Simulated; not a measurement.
{"formula": "CdNpTiO6", "space_group": "P-31c", "property": "electric field gradients and quadrupole couplings", "method": {"name": "r²SCAN+U (U = 1 eV on Np and 1.4 eV on Ti)", "program": "dft", "known_error": "In our tests on 74 crystals, none a known magnet or with a U, 83 quadrupole couplings lay typically 10% from the measured ones, but small ones can be far off, and in four salts with nearly degenerate d orbitals Fe's Mössbauer splittings were mostly 1.6 to 3 times too large."}, "notes": ["The gradients are for atoms at rest. Vzz is the tensor's principal value of largest size. A coupling is the size of eQVzz/h, for the isotope's tabulated quadrupole moment Q (Stone, IAEA, INDC(NDS)-0833, 2021).", "Spin–orbit coupling is left out, which can move the gradients at and beside Np. In our tests it moved some heavy elements' by next to nothing, and Bi's in Bi₂Se₃ by over half.", "The gradients are those of the magnetic state, whose order, uneven filling of the orbitals or slight distortion can give a site a gradient or an asymmetry that the structure's symmetry forbids. Where it makes a site's atoms differ, the largest is given. An NQR line leaves out the hyperfine field of that order, which would split it.", "The remaining notes are on the crystal's structure and ground state.", "The ground state's moments on neptunium are the spins alone, without the orbital moments that spin–orbit coupling brings. The real moments on neptunium, and their order, may be quite different, or they may vanish.", "r²SCAN+U can choose the wrong magnetic order, or give one to a crystal that really has none."], "caution": "The crystal's structure or ground state is in some doubt; see the notes after the results.", "structure": {"cell": {"a": 5.378, "c": 9.377}, "sites": [["Cd", "2b", 0, 0, 0], ["Np", "2c", "1/3", "2/3", 0.25], ["Ti", "2d", "2/3", "1/3", 0.25], ["O", "12i", 0.0127, 0.3677, 0.6385]], "relaxed_in": "r²SCAN+U (U = 1 eV on Np and 1.4 eV on Ti)", "starting_structure": "a calculated one from the Alexandria database"}, "values": {"sites": {"Cd": {"Vzz_1e21_V_per_m2": 0.68, "asymmetry": 0.0}, "Np": {"Vzz_1e21_V_per_m2": null}, "Ti": {"Vzz_1e21_V_per_m2": 1.83, "asymmetry": 0.0, "Vzz_axis": "along c", "isotope": "49Ti", "quadrupole_coupling_size_MHz": 10.9, "highest_NQR_line_MHz": 2.34}, "O": {"Vzz_1e21_V_per_m2": -3.72, "asymmetry": 0.45, "isotope": "17O", "quadrupole_coupling_size_MHz": 2.3, "highest_NQR_line_MHz": 0.666}}}, "ground_state": {"method": "r²SCAN+U", "program": "dft", "energy_above_hull_meV_per_atom": 40, "magnetic_order": "ferromagnetic", "kind_of_order_is_decided_in_this_method": false}, "notes_on_the_results": {"notes": ["In 10²¹ V/m², Vzz comes out as +44.7 (asymmetry 0.00) at Np. That isn't given as a value, since the f shell may be partly filled, and this calculation can't be relied on for which of its orbitals are filled.", "The remaining notes are on the crystal's structure and ground state.", "The magnetic order is undecided, since the lowest states are too close to rank with confidence.", "The gap depends on the order: in r²SCAN+U and on the same k-points, another state, with opposed spins and no net moment, has a gap that is 0.12 eV wider.", "The electrons with a U may settle in several states, and this is the lowest that a search found in this cell."]}, "run_times": {"this_property": ["r²SCAN+U single point with electric field gradients (18 atoms, 196 k-points, spin-polarised): 26 s on 16 vCPUs (Intel Xeon)."]}}